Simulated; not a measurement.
{"formula": "Sb", "space_group": "R-3m", "property": "a calculation that gave no result", "of": {"calculation": "a search for hops corrected by DFT", "settings": {"ion": "Sb", "by": "interstitial", "directions": 3}}, "method": {"name": "a search for hops corrected by DFT, for the crystal as relaxed in r²SCAN+rVV10", "program": "UPET 0.3.1, and the DFT code"}, "structure": {"cell": {"a": 4.328, "c": 11.342}, "sites": [["Sb", "6c", 0, 0, 0.2333]], "relaxed_in": "r²SCAN+rVV10", "starting_structure": "a measured one from the Crystallography Open Database"}, "ground_state": {"method": "r²SCAN+rVV10", "program": "dft", "energy_above_hull_meV_per_atom": 0, "magnetic_order": "none"}, "notes_on_the_results": {"notes": ["No barrier is given for interstitial Sb in all three directions, since one candidate hop was only screened, and not followed to its saddle, and the learned potential errs too much for this defect to be sure that this hop isn't the lowest. The search ran in the learned potential PET-MAD, in a supercell of 50 atoms that repeats every 11.3 Å, with the crystal's lattice held. The interstitial is neutral, since the crystal is a metal. As the potential relaxes it in this supercell, without DFT, the interstitial can rest in several forms. Form A is at (0.05, 0.10, 0.05), with 6 Sb at 2.82 to 3.28 Å. Form B, which is 0.01 eV higher, is a pair of Sb atoms 2.76 Å apart that share one Sb site. Form C, which is 0.03 eV higher, is a pair of Sb atoms 2.70 Å apart that share one Sb site. In r²SCAN+rVV10, form C is the lowest, and form B is as low and form A is 0.01 eV higher. Energies are counted from the interstitial's lowest form, and the potential's values, in the same supercell, are in brackets. Those, and the lengths of the hops, come from structures that the potential relaxed and DFT didn't. The interstitial's hops calculated in r²SCAN+rVV10 are one from form A to form B, of 0.97 Å along c, with its saddle at 0.07 eV (0.05); one from form C to form A, in which 2 atoms move together, by 1.36 and 1.13 Å, at 0.10 eV (0.10); one from form C to form C, in which 3 atoms move together, by 1.53, 1.37 and 1.37 Å, at 0.17 eV (0.31); one from form A to form A, of 1.44 Å along ⟨1 −1 1⟩, at 0.37 eV (0.11); one from form A to form B, in which 2 atoms move together, by 1.50 and 0.97 Å, at 0.37 eV (0.10). The potential's own energies, on structures that it relaxed and DFT didn't, give 0.31 eV in this supercell. Taken as they stand, DFT's give a path in all three directions at 0.37 eV. That figure fails a check, so it may be far off, and doesn't count as a value. In the supercell the potential has 0.31 eV for the saddle that limits its own easiest path, and on the same structures, with no atom moved, a second potential, PET-OMat, has 0.41 eV."]}, "run_times": {"this_calculation": ["The learned potential PET-MAD, relaxations and nudged elastic bands for an interstitial's hops (51 atoms, at least 16 paths, minima and saddles relaxed again with 251 atoms): 7.3 min on 16 vCPUs (Intel Xeon).", "The learned potential PET-MAD, finite-difference Hessian to precondition DFT's steps, 8 runs (51 atoms): 22 to 28 s each on 4 vCPUs, summing to 3.2 min.", "r²SCAN+rVV10 single point, 18 runs (51 atoms, 54 k-points): 89 s to 9.6 min each on 16 vCPUs, summing to 1.7 h.", "Together these used 29 vCPU-hours."]}}